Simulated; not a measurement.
{"formula": "Cu3V2O8", "space_group": "P-1", "property": "lattice thermal conductivity", "of": {"temperature_K": 600}, "method": {"name": "the phonons' Boltzmann equation with three-phonon, four-phonon and isotope scattering but none by spins, and wave-like tunnelling between branches, on forces from r²SCAN", "program": "The DFT code, phono3py 4.13 and FourPhonon 1.3, with our own scripts for the force constants", "known_error": "In our test of r²SCAN near 300 K on 7 crystals with such strongly damped phonons, it was typically a factor of 1.4 from the measured value, and mostly too low. None of those was a metal or a magnet, or held hydrogen."}, "notes": ["The conductivity is a mean over directions, for the perfect lattice as it is at 0 K, whether or not that survives to this temperature.", "The force constants were fitted to the forces in 70 randomly displaced supercells, with Born charges found by perturbation theory with PBEsol+U, on the crystal as relaxed in that, with a U of 7 eV on Cu and 2.4 eV on V.", "The forces are those of the antiferromagnetic state that was calculated, at 0 K. Heat that the spins carry is left out, and so is their scattering of phonons. That scattering would lower the lattice's part, above all where the spins are disordered. In our test at 300 K, MnF₂, MnO and MnTe, and NiO and Fe₂O₃ with a U, came out at 0.7 to 1.4 times their measured conductivities, but Cr₂O₃ at 3.4 times.", "The strongest bonds set the cubic forces' share, which says little of a loosely held atom.", "The carriers' medians are weighted by the heat that each mode carries, and that of the free path needn't be the product of the other two. These medians follow whichever modes still carry the heat, so more scattering can raise them.", "The carriers' speed along a direction is only its part that way, and the figures that name no direction are of the mean.", "Branches are counted from the lowest at each wavevector.", "The phonons' mesh has 693 wavevectors, and a listed mode's share of the heat is that of all its equivalent wavevectors together. The modes nearest Γ also stand for the longer waves that the mesh misses, so their shares, and those of the lowest frequencies, depend on the mesh. The four-phonon rates are sampled at random, so the lifetime and share of a mode that is scattered mostly that way can be far off.", "Tunnelling between branches is in the conductivity, and is left out of the shares of the heat and of the medians.", "The grains' walls are taken to scatter every phonon. The values by axis within one grain have the bulk crystal's tunnelling.", "An element's sites are numbered in the order in which the structure lists them.", "The heat capacity and the diffusivity too are the vibrations' alone.", "Wavevectors q are in the reciprocal axes of the conventional cell.", "The remaining notes are on the crystal's structure and ground state.", "r²SCAN can choose the wrong magnetic order, or give one to a crystal that really has none."], "caution": "Some of these results are doubtful; see the notes after them.", "values": {"conductivity_W_per_m_K": 2.1, "conductivity_by_axis_W_per_m_K": {"a": 2.6, "b": 1.5, "c": 2.1}, "principal_conductivities_W_per_m_K": [1.0, 2.1, 3.2], "isotopically_pure_conductivity_W_per_m_K": 2.1, "conductivity_in_100_nm_grains_W_per_m_K": 1.9, "conductivity_by_axis_within_one_100_nm_grain_W_per_m_K": {"a": 2.3, "b": 1.4, "c": 2.0}, "frequency_below_which_heat_is_carried_in_100_nm_grains_cm-1": {"50%": 96, "90%": 303}, "percent_of_heat_by_the_lowest_three_branches_in_100_nm_grains": 47, "lattice_thermal_diffusivity_mm2_per_s": 0.67, "isochoric_heat_capacity_MJ_per_m3_K": 3.17, "heat_carriers": {"median_free_path_nm": 3.5, "median_speed_km_per_s": 2.3, "median_lifetime_ps": 1.5, "percent_of_heat_capacity_that_carries_half_the_heat": 1.9}, "heat_carriers_along_the_best_direction": {"median_speed_km_per_s": 2.1, "median_lifetime_ps": 1.4, "percent_of_heat_capacity_that_carries_half_the_heat": 1.4}, "heat_carriers_along_the_worst_direction": {"median_speed_km_per_s": 1.1, "median_lifetime_ps": 1.4, "percent_of_heat_capacity_that_carries_half_the_heat": 1.6}, "frequency_below_which_heat_is_carried_cm-1": {"50%": 83, "90%": 285}, "percent_of_heat_by_frequency_cm-1": {"0 to 50": 34, "50 to 100": 23, "100 to 150": 17, "150 to 200": 9, "200 to 250": 5, "250 to 300": 3, "300 to 350": 2, "350 to 400": 1, "400 to 450": 1, "450 to 500": 0, "over 500": 5}, "percent_of_heat_by_branch": {"1": 11, "2": 27, "3": 14, "4": 6, "5": 6, "6": 4, "7 to 39": 32}, "modes_that_carry_the_most_heat": [{"branch": 2, "at": "q = (1/11, 0, 0)", "equivalent_wavevectors": 2, "frequency_cm-1": 22, "speed_km_per_s": 3.4, "lifetime_ps": 30, "percent_of_heat": 2.6}, {"branch": 3, "at": "q = (1/11, 0, 0)", "equivalent_wavevectors": 2, "frequency_cm-1": 44, "speed_km_per_s": 6.9, "lifetime_ps": 6.0, "percent_of_heat": 2.2}, {"branch": 2, "at": "q = (0, 0, 1/7)", "equivalent_wavevectors": 2, "frequency_cm-1": 23, "speed_km_per_s": 3.6, "lifetime_ps": 13, "percent_of_heat": 1.7}, {"branch": 2, "at": "q = (0, 1/9, 1/7)", "equivalent_wavevectors": 2, "frequency_cm-1": 30, "speed_km_per_s": 3.4, "lifetime_ps": 15, "percent_of_heat": 1.7}, {"branch": 2, "at": "q = (1/11, 0, −1/7)", "equivalent_wavevectors": 2, "frequency_cm-1": 29, "speed_km_per_s": 3.8, "lifetime_ps": 13, "percent_of_heat": 1.5}, {"branch": 1, "at": "q = (1/11, 0, 0)", "equivalent_wavevectors": 2, "frequency_cm-1": 16, "speed_km_per_s": 2.5, "lifetime_ps": 27, "percent_of_heat": 1.3}, {"branch": 2, "at": "q = (1/11, 1/9, 1/7)", "equivalent_wavevectors": 2, "frequency_cm-1": 33, "speed_km_per_s": 3.5, "lifetime_ps": 11, "percent_of_heat": 1.2}, {"branch": 2, "at": "q = (1/11, 1/9, 0)", "equivalent_wavevectors": 2, "frequency_cm-1": 18, "speed_km_per_s": 2.2, "lifetime_ps": 27, "percent_of_heat": 1.2}], "heat_capacity_weighted_anharmonic_linewidth_percent_of_frequency": 5.9, "cubic_forces_at_classical_thermal_displacements_percent_of_harmonic": 24, "four_phonon_percent_of_heat_carrying_phonons_scattering": 29, "tunnelling_percent_of_conductivity": 28}, "structure": {"cell": {"a": 5.079, "b": 5.415, "c": 6.501, "alpha": 69.46, "beta": 87.89, "gamma": 68.81}, "sites": [["Cu", "1a", 0, 0, 0], ["Cu", "2i", 0.2636, 0.1872, 0.329], ["V", "2i", 0.3668, 0.3421, 0.7853], ["O", "2i", 0.1374, 0.6698, 0.6518], ["O", "2i", 0.2282, 0.1975, 0.0325], ["O", "2i", 0.3106, 0.6444, 0.167], ["O", "2i", 0.3796, 0.1396, 0.6222]], "relaxed_in": "r²SCAN", "starting_structure": "a measured one from the Crystallography Open Database"}, "ground_state": {"method": "r²SCAN", "program": "dft", "energy_above_hull_meV_per_atom": 7, "magnetic_order": "antiferromagnetic"}, "notes_on_the_results": {"notes": ["The direction of the lowest principal value lies 39° from the normal to a and c.", "The conductivity would be 38% higher without four-phonon scattering, and 1% lower in the relaxation-time approximation.", "Our own correction for the longest sound waves, which phono3py's mesh samples poorly, gives 8% of the conductivity.", "Tunnelling isn't calculated again for the mean values without four-phonon scattering, with one isotope of each element and in grains, but is held at 0.59 W/(m K).", "By the fitted force constants, the lowest optical mode at Γ is 75 cm⁻¹, with 87% of its kinetic energy on Cu (87% on Cu2) and 11% on O; and the lowest mode of the waves that double the cell, at q = (0, 1/2, 0), is 50 cm⁻¹, with 72% of its kinetic energy on Cu (66% on Cu2), 17% on O and 11% on V.", "At 600 K its phonons are strongly damped. Heat then also shifts their frequencies, which is left out, and can change the value by a third or more.", "A separate calculation of its harmonic spectrum, by frozen waves, found no imaginary mode at its own wavevectors.", "The remaining notes are on the crystal's structure and ground state.", "Another structure of this formula, a measured one (COD 9015127) in space group P2_1/c, lies 5 meV per atom below the crystal.", "Without a U, the gap in r²SCAN of a compound with moments on an open d shell can be several times too narrow."]}, "run_times": {"this_property": ["Drawing of randomly displaced supercells: 3 s on 4 vCPUs (AMD EPYC).", "r²SCAN single point, 74 runs (spin-polarised): from 32 s (78 atoms, 6 k-points) to 2.6 min (130 atoms, 12 k-points) on 16 vCPUs (AMD EPYC), summing to 89 min.", "PBEsol+U single point, 3 runs (26 atoms, spin-polarised): from 9 s (32 k-points) to 34 s (126 k-points) on 16 vCPUs (AMD EPYC), summing to 52 s.", "PBEsol+U search for the lowest filling of the orbitals (26 atoms, 12 k-points, spin-polarised, light settings): 32 s on 4 vCPUs (AMD EPYC).", "PBEsol+U relaxation (26 atoms, 32 k-points, spin-polarised, 8 steps): 23 s on 16 vCPUs (AMD EPYC).", "PBEsol+U single point with band energies, 3 runs (26 atoms, 126 k-points, spin-polarised): from 21 s (bands at 15 k-points) to 40 s (bands at 131 k-points) on 16 vCPUs (AMD EPYC), summing to 85 s.", "PBEsol+U DFPT permittivity and Born charges with their ground state (26 atoms, 60 k-points, 96-point k-mesh for the field's response in a reduced basis, spin-polarised): 9.1 min on 16 vCPUs (AMD EPYC).", "phono3py and FourPhonon, phonon Boltzmann transport with three-phonon scattering and randomly sampled four-phonon processes, after a fit of force constants to given forces (13 atoms, 693 three-phonon q-points): 13 min on 16 vCPUs (AMD EPYC).", "Together these used 30 vCPU-hours."]}}